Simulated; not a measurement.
{"formula": "Ca2WO5", "space_group": "C2", "property": "Seebeck coefficient against doping and temperature", "of": {"carriers": "holes"}, "method": {"name": "Boltzmann equation at a constant relaxation time, on HSE06's bands with spin–orbit coupling, as our own script fitted them to its levels and r²SCAN's", "program": "The DFT code and BoltzTraP2 26.3.1", "known_error": "In our only tests with gaps over 1 eV in r²SCAN, on three oxides and TiCoSb, whose gaps reach 2.2 eV, it fell short of all 14 measured coefficients, typically by a third."}, "notes": ["BoltzTraP2 interpolated the bands from 269 k-points that symmetry leaves distinct, and misses further points near the edges by about 1 meV.", "Each mass is that of one parabolic band with as many holes and the same conductivity or Seebeck coefficient.", "The values without an axis are for grains of all orientations side by side. In so low a symmetry the axes are the conductivity's principal ones, which are found anew at each doping and temperature.", "While one sign of carrier conducts, the coefficient depends on how the relaxation time changes with energy, and not on its length. The second set of values has scattering in proportion to the density of states, which in doped crystals missed measurements by more, nearly always falling short, and sometimes had the wrong sign.", "Doping only moves the Fermi level in the static crystal's bands, which is crude at 10²¹ per cm³. Phonon drag and polarons are left out, and whether the crystal can be so doped or so heated isn't calculated.", "The remaining notes are on the crystal's structure and ground state.", "In a wide-gap oxide of Ti, V, Nb, Ta, Mo or W, the gap in r²SCAN is typically 0 to 15% below the measured edge of absorption, by our tests."], "caution": "Some of these results are doubtful; see the notes after them.", "values": {"net_doping_per_cm3": [1e+18, 1e+19, 1e+20, 1e+21], "seebeck_coefficient_microvolt_per_K": {"300 K": [679, 481, 286, 121], "600 K": [774, 575, 378, 190], "900 K": [818, 620, 422, 227]}, "seebeck_coefficient_with_scattering_by_density_of_states_microvolt_per_K": {"300 K": [615, 417, 225, 63], "600 K": [708, 510, 313, 131], "900 K": [764, 566, 368, 178]}, "seebeck_coefficient_by_axis_microvolt_per_K": {"best conducting": {"300 K": [679, 481, 287, 120], "600 K": [767, 568, 371, 180], "900 K": [806, 608, 409, 213]}, "second": {"300 K": [670, 472, 277, 109], "600 K": [756, 558, 361, 171], "900 K": [798, 599, 401, 309]}, "third": {"300 K": [698, 501, 309, 177], "600 K": [865, 667, 470, 283], "900 K": [905, 707, 508, 206]}}, "conductivity_over_relaxation_time_1e18_per_ohm_m_s": {"300 K": [0.011, 0.11, 1.1, 10], "600 K": [0.0093, 0.093, 0.92, 8.6], "900 K": [0.0076, 0.076, 0.75, 7.1]}, "conductivity_over_relaxation_time_by_axis_1e18_per_ohm_m_s": {"best conducting": {"300 K": [0.025, 0.25, 2.5, 23], "600 K": [0.021, 0.21, 2.0, 19], "900 K": [0.016, 0.16, 1.6, 15]}, "second": {"300 K": [0.0062, 0.062, 0.61, 5.3], "600 K": [0.0047, 0.047, 0.46, 4.1], "900 K": [0.0035, 0.035, 0.35, 3.3]}, "third": {"300 K": [0.0018, 0.018, 0.18, 1.8], "600 K": [0.0025, 0.025, 0.25, 2.8], "900 K": [0.0031, 0.031, 0.31, 3.2]}}, "fermi_level_below_the_valence_band_top_eV": {"300 K": [-0.14, -0.08, -0.02, 0.07], "600 K": [-0.34, -0.22, -0.1, 0.04], "900 K": [-0.57, -0.39, -0.21, -0.02]}, "conductivity_mass_in_electron_masses": {"300 K": [2.5, 2.5, 2.6, 2.8], "600 K": [3.0, 3.0, 3.1, 3.3], "900 K": [3.7, 3.7, 3.7, 4.0]}, "seebeck_mass_in_electron_masses": {"300 K": [4.2, 4.2, 4.2, 4.6], "600 K": [4.4, 4.4, 4.4, 4.4], "900 K": [4.1, 4.1, 4.1, 4.0]}, "highest_power_factor_over_relaxation_time_1e10_W_per_m_K2_s": {"300 K": 15, "600 K": 31, "900 K": 37}, "doping_at_that_power_factor_per_cm3": {"300 K": 1e+21, "600 K": 1e+21, "900 K": 1e+21}, "seebeck_coefficient_at_that_power_factor_microvolt_per_K": {"300 K": 121, "600 K": 190, "900 K": 227}, "gap_of_these_bands_eV": 4.97}, "structure": {"cell": {"a": 10.57, "b": 4.236, "c": 6.498, "beta": 124.25}, "sites": [["Ca", "4c", 0.1922, 0, 0.7394], ["W", "2a", 0, 0.0603, 0], ["O", "2a", 0, 0.4826, 0], ["O", "4c", 0.0452, 0.9809, 0.3191], ["O", "4c", 0.2107, -0.0008, 0.125]], "relaxed_in": "r²SCAN", "starting_structure": "a calculated one from the Alexandria database"}, "ground_state": {"method": "r²SCAN", "program": "dft", "energy_above_hull_meV_per_atom": 71, "magnetic_order": "none"}, "notes_on_the_results": {"notes": ["The bands are r²SCAN's, corrected by a fit to HSE06's own levels at 63 k-points. Near the edges the fit misses a point that is left out of it by about 2 meV, on average.", "The bands have a gap of 4.97 eV, against a gap of 3.86 eV in r²SCAN with spin–orbit coupling.", "Within 0.3 eV of their top, the valence bands have maxima at the zone-boundary point k = (1, 0, −0.5) (one valley), at a point near k = (0.01, 0.49, 0) (2 valleys, 0.15 eV lower) and at a point near k = (0.56, 0.5, −0.32) (4 valleys, 0.28 eV lower). Here k is in the reciprocal axes of the conventional cell. Valleys with a barrier of under 15 meV between them count as one.", "The highest power factor is sought among the dopings of 10¹⁷ to 10²¹ per cm³ that give the coefficient the carriers' own sign, and leave the Fermi level within 0.5 eV of the gap. At 300, 600 and 900 K it is still rising at one of those limits.", "The remaining notes are on the crystal's structure and ground state.", "Another structure of this formula, one from the Materials Project in space group P2_1/c, lies 29 meV per atom below the crystal."]}, "run_times": {"this_property": ["r²SCAN+SOC single point with band energies, 4 runs (8 atoms, 72 k-points): from 10 s (bands at 20 k-points) to 47 s (bands at 195 k-points) on 16 vCPUs (AMD EPYC), summing to 94 s.", "Gaussian-process model of a hybrid's correction to the bands, 3 runs: 2 to 4 s each on 4 vCPUs (AMD EPYC), summing to 8 s.", "HSE06+SOC single point with band energies, 2 runs (8 atoms, 45 k-points, light settings): 58 s (bands at 20 k-points) and 69 s (bands at 28 k-points) on 16 vCPUs (AMD EPYC).", "BoltzTraP2, band interpolation and Boltzmann transport (8 atoms, 18 bands, 269 irreducible k-points): 9 s on 4 vCPUs (AMD EPYC).", "BoltzTraP2, band interpolation and search for valleys (8 atoms, 18 bands, 269 irreducible k-points): 4 s on 4 vCPUs (AMD EPYC).", "Together these used 60 vCPU-minutes."]}}